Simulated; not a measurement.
{"formula": "Sc3IrCu", "space_group": "Cmcm", "property": "Bader charges", "method": {"name": "r²SCAN, with Bader's analysis of the density", "program": "our DFT code", "known_error": "In our tests on over 100 crystals, our DFT code's and VASP's mean charges of an element differed by 0.01 e in the median, and by about 0.3 e at most, in perchlorates, where our DFT code's match a calculation with all the electrons."}, "notes": ["Sites are numbered by element in the order of the structure's list, and are given only where an element's atoms differ by 0.05 e or more.", "A Bader charge is not an oxidation state: in a salt it's usually smaller, and in an alloy it also counts how the atoms share the space.", "Our own script averages the atoms' charges, and gives any maximum of the density on a bond between two like atoms of a non-metal or metalloid to those atoms.", "Electrons between the atoms, as in an electride, count as an atom's unless the density has a maximum there.", "The values leave out spin–orbit coupling."], "values": {"mean_charges_e": {"Sc": 1.33, "Ir": -2.69, "Cu": -1.3}, "charges_of_unlike_sites_e": {"Sc1": 1.16, "Sc2": 1.58, "Sc3": 1.25}, "mean_basin_volumes_Å3": {"Sc": 13.4, "Ir": 31.6, "Cu": 21.7}}, "structure": {"cell": {"a": 4.56, "b": 17.98, "c": 4.56}, "sites": [["Sc", "4c", 0, 0.0734, 0.25], ["Sc", "4c", 0, 0.2502, 0.25], ["Sc", "4c", 0, 0.4273, 0.25], ["Ir", "4c", 0, 0.6578, 0.25], ["Cu", "4c", 0, 0.8392, 0.25]], "relaxed_in": "r²SCAN", "starting_structure": "a calculated one from the Alexandria database"}, "ground_state": {"method": "r²SCAN", "program": "our DFT code", "energy_above_hull_meV_per_atom": 57, "magnetic_order": "none"}, "run_times": {"this_property": ["Our DFT code, r²SCAN single point with Bader charges (10 atoms, 448 k-points): 43 s on 4 vCPUs (AMD EPYC)."]}}